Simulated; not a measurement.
{"formula": "AgF", "space_group": "Fm-3m", "property": "the optical frequencies, with the atoms that move in each", "method": {"name": "lattice dynamics at Γ, starting from the crystal as relaxed in r²SCAN+D4", "program": "our DFT code", "run_in": "r²SCAN+D4", "as_run": ["Our DFT code calculated the vibrations at Γ from displacements in r²SCAN+D4, for the relaxed crystal."], "in_general": "The harmonic frequencies at the zone centre of the primitive cell are calculated in the ground state's own method and magnetic order, for a metal or an insulator. They leave out the longitudinal shift, anharmonicity and the rest of the zone, so they can't show that a crystal is stable. Against 15 or more crystals' measurements, r²SCAN's and HSE06's highest frequency was typically 2 or 3% off, more if soft. Our DFT code gives the force constants, or VASP the forces on displaced atoms, from which our own scripts take them. The scripts impose the crystal's symmetry and the acoustic sum rule, and find the modes."}, "notes": ["Our DFT code calculated the vibrations at Γ from displacements in r²SCAN+D4, for the relaxed crystal."], "values": {"lowest_optical_vibration_at_Γ_in_cm⁻¹": 200, "highest_vibration_at_Γ_without_the_longitudinal_shift_in_cm⁻¹": 200}, "structure": {"cell": {"a": 4.9}, "sites": [["Ag", "4a", 0, 0, 0], ["F", "4b", 0.5, 0.5, 0.5]], "relaxed_in": "r²SCAN+D4", "starting_structure": "a measured one from the Crystallography Open Database"}, "notes_on_the_results": {"notes": ["Optical vibrations at Γ in cm⁻¹: 200 (×3). Its kinetic energy is 85% F and 15% Ag.", "Each element's frequency in cm⁻¹, if one of its atoms moved in every primitive cell, all in step, with the other atoms held, as a root mean square over sites and directions: Ag 77 and F 184. That leaves out the forces between an atom and its own copies, the nearest 3.5 Å away, so an atom that moved alone could be far faster. The root mean square of all the frequencies at Γ, with the three acoustic ones as zero, is 141 cm⁻¹."]}, "run_times": {"this_calculation": ["Our DFT code, r²SCAN+D4 finite-difference Γ-point phonons with their ground state (2 atoms, 19×19×19 k-mesh): 6 s on 16 vCPUs (Intel Xeon)."]}}